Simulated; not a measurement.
{"formula": "Cs2HgF4", "space_group": "I4/mmm", "property": "electronic permittivity and Born charges", "method": {"name": "HSE06 perturbation theory, with the ions held, on the structure from r²SCAN", "program": "dft", "known_error": "In our tests of HSE06 on 19 crystals without moments, the electronic permittivity was typically 2% from the measured one, and at worst 35% too low."}, "notes": ["The indices and the reflectance, at normal incidence, hold well below the gap and above the vibrations, and the polarisability is by Clausius and Mossotti's relation. A single permittivity is a mean over directions, and the single index and the reflectance follow from the mean electronic permittivity. The principal indices are listed lowest first, and the birefringence is their spread.", "Tensors have x along a and y in the plane of a and b, and a Born tensor is that of the atom at its site's listed position, with a row for each direction of the field. An element's sites are numbered in the structure's order.", "The structure's stability wasn't tested in HSE06.", "The values leave out spin–orbit coupling.", "The remaining notes are on the crystal's structure and ground state.", "The gap of a halide in r²SCAN is typically 25 to 35% too narrow, by our tests.", "With spin–orbit coupling a gap in r²SCAN is usually too narrow, so it needn't be nearer the real one than the gap without."], "structure": {"cell": {"a": 4.646, "c": 14.506}, "sites": [["Cs", "4e", 0, 0, 0.3569], ["Hg", "2a", 0, 0, 0], ["F", "4c", 0, 0.5, 0], ["F", "4e", 0, 0, 0.1545]], "relaxed_in": "r²SCAN", "starting_structure": "a calculated one from the Materials Project"}, "values": {"electronic_permittivity": 2.42, "refractive_index": 1.56, "principal_refractive_indices": [1.551, 1.557, 1.557], "birefringence": 0.006, "reflectance_below_the_gap": 0.047, "electronic_polarisability_Å3_per_formula_unit": 12.0, "electronic_permittivity_tensor": [[2.42, 0, 0], [0, 2.42, 0], [0, 0, 2.41]], "born_charges_e": [{"site": "Cs", "mean": 1.32, "tensor": [[1.27, 0, 0], [0, 1.27, 0], [0, 0, 1.41]]}, {"site": "Hg", "mean": 2.53, "tensor": [[2.62, 0, 0], [0, 2.62, 0], [0, 0, 2.36]]}, {"site": "F1", "mean": -1.35, "tensor": [[-1.09, 0, 0], [0, -2.04, 0], [0, 0, -0.92]]}, {"site": "F2", "mean": -1.24, "tensor": [[-1.02, 0, 0], [0, -1.02, 0], [0, 0, -1.68]]}]}, "ground_state": {"method": "r²SCAN", "program": "dft", "energy_above_hull_meV_per_atom": 0, "magnetic_order": "none"}, "run_times": {"this_property": ["HSE06 single point (7 atoms, 25 k-points): 7 s on 16 vCPUs (AMD EPYC).", "HSE06 DFPT permittivity and Born charges with their ground state (7 atoms, 25 k-points, further k-points of its own for the field's response): 24 s on 16 vCPUs (AMD EPYC).", "Together these used 8.3 vCPU-minutes."]}}